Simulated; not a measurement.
{"formula": "Hf3Fe2Zn3", "space_group": "P-62m", "property": "magnetic moments under pressure", "method": {"name": "r²SCAN, from cells of slightly less and more volume with the shape and atoms relaxed, at 0 K", "program": "dft", "known_error": "In our tests of r²SCAN on three strongly magnetic metals, the net moment's fall with pressure was within 12% of the measured one in two of them, but three times too small in YFe₂, and in 29 crystals whose d ln m/d ln V was 1 or more, another meta-GGA found no magnetic order in half, and typically differed by a factor of two in the rest."}, "notes": ["The values leave out spin–orbit coupling.", "The remaining notes are on the crystal's structure and ground state.", "r²SCAN puts the magnetic metals Cr, Fe and Co too low in energy beside many of their compounds, so one that has been made can seem unstable, most of all where that element is among its competing phases.", "r²SCAN can give a metal moments that are too large, or that the real one lacks, and can choose the wrong order."], "structure": {"cell": {"a": 6.616, "c": 3.49}, "sites": [["Hf", "3f", 0.4094, 0, 0], ["Fe", "2d", "1/3", "2/3", 0.5], ["Zn", "3g", 0.7672, 0, 0.5]], "relaxed_in": "r²SCAN", "starting_structure": "a calculated one from the Alexandria database"}, "values": {"log_moment_slope_with_log_volume": 1.65, "hydrostatic_bulk_modulus_GPa": 117}, "ground_state": {"method": "r²SCAN", "program": "dft", "energy_above_hull_meV_per_atom": 142, "magnetic_order": "ferromagnetic"}, "notes_on_the_results": {"notes": ["With 2% less and more volume (steps of 0.02 in ln V), and the shape and atoms relaxed, in the same magnetic order, the pressure changes by +2.44 and −2.25 GPa, which is a bulk modulus of 117 GPa. Each 1% of volume changes a by 0.31% and c by 0.37%.", "The integral of the spin density's size, which is 0.70 μB per atom, changes by −3.37% when squeezed and by +3.22% when stretched, so d ln m/d ln V is 1.65. The net moment changes by −0.078 and +0.064 μB per formula unit."]}, "run_times": {"this_property": ["r²SCAN relaxation in a fixed cell, 5 runs (8 atoms, 896 k-points, spin-polarised): from 15 s (1 step) to 53 s (2 steps) on 16 vCPUs, summing to 3.6 min."]}}